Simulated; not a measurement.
{"formula": "SrCaSn2S4", "space_group": "P2/m", "property": "Bader charges", "method": {"name": "r²SCAN+rVV10, with Bader's analysis of the density", "program": "our DFT code", "known_error": "In our tests on over 100 crystals, our DFT code's and VASP's mean charges of an element differed by 0.01 e in the median, and by about 0.3 e at most, in perchlorates, where our DFT code's match a calculation with all the electrons."}, "notes": ["A Bader charge is not an oxidation state: in a salt it's usually smaller, and in an alloy it also counts how the atoms share the space.", "Our own script averages the atoms' charges, and gives any maximum of the density on a bond between two like atoms of a non-metal or metalloid to those atoms.", "The values leave out spin–orbit coupling.", "The remaining notes are on the crystal's structure and ground state.", "The gap in r²SCAN+rVV10 is typically 20 to 30% too narrow, by our tests."], "values": {"mean_charges_e": {"Sr": 1.5, "Ca": 1.51, "Sn": 1.08, "S": -1.29}, "mean_basin_volumes_Å3": {"Sr": 18.1, "Ca": 13.8, "Sn": 22.8, "S": 30.7}}, "structure": {"cell": {"a": 7.148, "b": 4.126, "c": 7.2, "beta": 109.29}, "sites": [["Sr", "1a", 0, 0, 0], ["Ca", "1e", 0.5, 0.5, 0], ["Sn", "1f", 0, 0.5, 0.5], ["Sn", "1g", 0.5, 0, 0.5], ["S", "2m", 0.259, 0, 0.7557], ["S", "2n", 0.257, 0.5, 0.2484]], "relaxed_in": "r²SCAN+rVV10", "starting_structure": "a calculated one from the Alexandria database"}, "ground_state": {"method": "r²SCAN+rVV10", "program": "our DFT code", "energy_above_hull_meV_per_atom": 105, "magnetic_order": "none"}, "run_times": {"this_property": ["Our DFT code, r²SCAN+rVV10 single point with Bader charges (8 atoms, 210 k-points): 21 s on 4 vCPUs (AMD EPYC)."]}}